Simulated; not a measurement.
{"formula": "Sr2B5O9(OH)·H2O", "space_group": "P1", "property": "Raman spectrum", "method": {"name": "harmonic modes at Γ, from force constants, Born charges and Raman tensors by perturbation theory in r²SCAN, with Placzek's formula for a powder's areas at 532 nm and 300 K, off resonance", "program": "The DFT code, with our own scripts for the modes, their symmetries and their areas", "known_error": "In our tests on 40 insulators, half of 110 measured Raman lines were met within 1.4%, and nine in ten within 7%; the line of largest area was the one that is measured strongest in 8 of 10 crystals (whose spectra we took from memory), and no efficiency was set against a measured one."}, "notes": ["Strongest means of largest area. Widths aren't calculated, and a narrow line may stand taller.", "Only a few kinds of bond are examined in naming a mode's motion, so it may also stretch others.", "Polar modes are given at their transverse frequencies, with only the Raman area that is scattered within about 15 cm⁻¹ of those. Their longitudinal and oblique waves scatter at other frequencies, and are left out of the lines, the total and the shares.", "Stability away from Γ wasn't calculated.", "The remaining notes are on the crystal's structure and ground state.", "The gap in r²SCAN is typically 20 to 30% too narrow, by our tests."], "caution": "Some of these results are doubtful; see the notes after them.", "structure": {"cell": {"a": 6.495, "b": 6.512, "c": 11.329, "alpha": 88.33, "beta": 86.12, "gamma": 61.37}, "sites": [["Sr", "1a", 0, 0, 0], ["Sr", "1a", 0.0033, 0.813, 0.4759], ["Sr", "1a", 0.4132, 0.9532, 0.6879], ["Sr", "1a", 0.4126, 0.4544, 0.1946], ["H", "1a", 0.925, 0.6468, 0.7259], ["H", "1a", 0.9633, 0.2597, 0.2273], ["H", "1a", 0.8685, 0.2076, 0.7617], ["H", "1a", 0.8976, 0.7481, 0.2353], ["H", "1a", 0.9232, 0.9395, 0.7349], ["H", "1a", 0.9198, 1.0316, 0.233], ["B", "1a", 0.3119, 0.3432, 0.9563], ["B", "1a", 0.353, 0.1617, 0.4163], ["B", "1a", 0.4028, 0.4138, 0.7477], ["B", "1a", 0.4158, 0.9181, 0.2393], ["B", "1a", 0.4949, 0.6029, 0.9089], ["B", "1a", 0.493, 0.4109, 0.5218], ["B", "1a", 0.5301, 0.9153, 0.0144], ["B", "1a", 0.5754, 0.7247, 0.4329], ["B", "1a", 0.8715, 0.5236, 0.9949], ["B", "1a", 0.9055, 0.3313, 0.4746], ["O", "1a", 0.0163, 0.7919, 0.2487], ["O", "1a", 0.0963, 0.3571, 0.0148], ["O", "1a", 0.1381, 0.1691, 0.4789], ["O", "1a", 0.3097, 0.3139, 0.8276], ["O", "1a", 0.3185, 0.5623, 0.9772], ["O", "1a", 0.3363, 0.1367, 0.2852], ["O", "1a", 0.3727, 0.372, 0.4266], ["O", "1a", 0.3987, 0.3584, 0.6333], ["O", "1a", 0.4004, 0.881, 0.1228], ["O", "1a", 0.4413, 0.8475, 0.9156], ["O", "1a", 0.441, 0.6571, 0.5192], ["O", "1a", 0.497, 0.5499, 0.7811], ["O", "1a", 0.5033, 0.7252, 0.3109], ["O", "1a", 0.5109, 0.1457, 0.0079], ["O", "1a", 0.5511, 0.9525, 0.4603], ["O", "1a", 0.7306, 0.4449, 0.9512], ["O", "1a", 0.7499, 0.2541, 0.5118], ["O", "1a", 0.7867, 0.7529, 0.0234], ["O", "1a", 0.8305, 0.5535, 0.4344], ["O", "1a", 0.8507, 0.2111, 0.2076], ["O", "1a", 0.8512, 0.7934, 0.6846], ["O", "1a", 0.9887, 0.0471, 0.7706]], "relaxed_in": "r²SCAN", "starting_structure": "a measured one from the Crystallography Open Database"}, "values": {"lines_allowed_by_symmetry": 123, "strongest_line_cm-1": 3786, "strongest_line_percent_of_area": 7, "strongest_line_efficiency_1e-9_per_cm_per_sr": 6.3, "total_efficiency_1e-9_per_cm_per_sr": 94, "lines": [{"frequency_cm-1": 48, "symmetry": "A", "area_percent_of_strongest": null, "kinetic_energy_and_motion": "O 47%, Sr 38%"}, {"frequency_cm-1": 64, "symmetry": "A", "area_percent_of_strongest": 27, "kinetic_energy_and_motion": "Sr 57%, O 34%"}, {"frequency_cm-1": 74, "symmetry": "A", "area_percent_of_strongest": 6, "kinetic_energy_and_motion": "Sr 70%, O 26%"}, {"frequency_cm-1": 80, "symmetry": "A", "area_percent_of_strongest": 9, "kinetic_energy_and_motion": "Sr 53%, O 37%"}, {"frequency_cm-1": 87, "symmetry": "A", "area_percent_of_strongest": 19, "kinetic_energy_and_motion": "Sr 65%, O 30%"}, {"frequency_cm-1": 93, "symmetry": "A", "area_percent_of_strongest": 16, "kinetic_energy_and_motion": "O 59%, Sr 33%"}, {"frequency_cm-1": 100, "symmetry": "A", "area_percent_of_strongest": 14, "kinetic_energy_and_motion": "Sr 57%, O 36%"}, {"frequency_cm-1": 110, "symmetry": "A", "area_percent_of_strongest": 13, "kinetic_energy_and_motion": "O 49%, Sr 43%"}, {"frequency_cm-1": 117, "symmetry": "A", "area_percent_of_strongest": 8, "kinetic_energy_and_motion": "Sr 58%, O 36%"}, {"frequency_cm-1": 127, "symmetry": "A", "area_percent_of_strongest": 26, "kinetic_energy_and_motion": "O 66%, Sr 21%"}, {"frequency_cm-1": 130, "symmetry": "A", "area_percent_of_strongest": 10, "kinetic_energy_and_motion": "Sr 62%, O 34%"}, {"frequency_cm-1": 140, "symmetry": "A", "area_percent_of_strongest": 13, "kinetic_energy_and_motion": "O 46%, Sr 43%"}, {"frequency_cm-1": 143, "symmetry": "A", "area_percent_of_strongest": 25, "kinetic_energy_and_motion": "O 65%, Sr 27%"}, {"frequency_cm-1": 146, "symmetry": "A", "area_percent_of_strongest": 7, "kinetic_energy_and_motion": "O 55%, Sr 35%"}, {"frequency_cm-1": 146, "symmetry": "A", "area_percent_of_strongest": 6, "kinetic_energy_and_motion": "Sr 49%, O 44%"}, {"frequency_cm-1": 154, "symmetry": "A", "area_percent_of_strongest": 5, "kinetic_energy_and_motion": "Sr 52%, O 42%"}, {"frequency_cm-1": 155, "symmetry": "A", "area_percent_of_strongest": 7, "kinetic_energy_and_motion": "O 60%, Sr 31%"}, {"frequency_cm-1": 155, "symmetry": "A", "area_percent_of_strongest": 12, "kinetic_energy_and_motion": "Sr 50%, O 43%"}, {"frequency_cm-1": 162, "symmetry": "A", "area_percent_of_strongest": 6, "kinetic_energy_and_motion": "O 68%, Sr 23%"}, {"frequency_cm-1": 172, "symmetry": "A", "area_percent_of_strongest": 3, "kinetic_energy_and_motion": "O 59%, Sr 32%"}, {"frequency_cm-1": 188, "symmetry": "A", "area_percent_of_strongest": 5, "kinetic_energy_and_motion": "O 68%, Sr 23%"}, {"frequency_cm-1": 194, "symmetry": "A", "area_percent_of_strongest": 9, "kinetic_energy_and_motion": "O 70%, Sr 21%"}, {"frequency_cm-1": 199, "symmetry": "A", "area_percent_of_strongest": 10, "kinetic_energy_and_motion": "O 73%, Sr 16%"}, {"frequency_cm-1": 212, "symmetry": "A", "area_percent_of_strongest": 20, "kinetic_energy_and_motion": "O 83%; shifts H₂O groups"}, {"frequency_cm-1": 223, "symmetry": "A", "area_percent_of_strongest": 12, "kinetic_energy_and_motion": "O 80%; shifts H₂O groups"}, {"frequency_cm-1": 229, "symmetry": "A", "area_percent_of_strongest": 13, "kinetic_energy_and_motion": "O 84%"}, {"frequency_cm-1": 236, "symmetry": "A", "area_percent_of_strongest": 10, "kinetic_energy_and_motion": "O 76%, Sr 16%"}, {"frequency_cm-1": 249, "symmetry": "A", "area_percent_of_strongest": 10, "kinetic_energy_and_motion": "O 82%"}, {"frequency_cm-1": 249, "symmetry": "A", "area_percent_of_strongest": 10, "kinetic_energy_and_motion": "O 84%"}, {"frequency_cm-1": 255, "symmetry": "A", "area_percent_of_strongest": 19, "kinetic_energy_and_motion": "O 86%"}, {"frequency_cm-1": 264, "symmetry": "A", "area_percent_of_strongest": 17, "kinetic_energy_and_motion": "O 80%; shifts OH groups"}, {"frequency_cm-1": 273, "symmetry": "A", "area_percent_of_strongest": 10, "kinetic_energy_and_motion": "O 83%; shifts OH groups"}, {"frequency_cm-1": 276, "symmetry": "A", "area_percent_of_strongest": 7, "kinetic_energy_and_motion": "O 80%"}, {"frequency_cm-1": 282, "symmetry": "A", "area_percent_of_strongest": 4, "kinetic_energy_and_motion": "O 86%"}, {"frequency_cm-1": 317, "symmetry": "A", "area_percent_of_strongest": 5, "kinetic_energy_and_motion": "O 87%"}, {"frequency_cm-1": 321, "symmetry": "A", "area_percent_of_strongest": 50, "kinetic_energy_and_motion": "O 87%"}, {"frequency_cm-1": 343, "symmetry": "A", "area_percent_of_strongest": 11, "kinetic_energy_and_motion": "O 88%"}, {"frequency_cm-1": 354, "symmetry": "A", "area_percent_of_strongest": 11, "kinetic_energy_and_motion": "O 88%"}, {"frequency_cm-1": 363, "symmetry": "A", "area_percent_of_strongest": 5, "kinetic_energy_and_motion": "O 87%"}, {"frequency_cm-1": 382, "symmetry": "A", "area_percent_of_strongest": 3, "kinetic_energy_and_motion": "O 87%"}, {"frequency_cm-1": 388, "symmetry": "A", "area_percent_of_strongest": 7, "kinetic_energy_and_motion": "O 86%"}, {"frequency_cm-1": 399, "symmetry": "A", "area_percent_of_strongest": 11, "kinetic_energy_and_motion": "O 88%"}, {"frequency_cm-1": 409, "symmetry": "A", "area_percent_of_strongest": 10, "kinetic_energy_and_motion": "O 88%"}, {"frequency_cm-1": 422, "symmetry": "A", "area_percent_of_strongest": 3, "kinetic_energy_and_motion": "O 85%"}, {"frequency_cm-1": 425, "symmetry": "A", "area_percent_of_strongest": 10, "kinetic_energy_and_motion": "O 85%"}, {"frequency_cm-1": 444, "symmetry": "A", "area_percent_of_strongest": 16, "kinetic_energy_and_motion": "O 80%"}, {"frequency_cm-1": 446, "symmetry": "A", "area_percent_of_strongest": 42, "kinetic_energy_and_motion": "O 84%"}, {"frequency_cm-1": 454, "symmetry": "A", "area_percent_of_strongest": 8, "kinetic_energy_and_motion": "O 85%"}, {"frequency_cm-1": 459, "symmetry": "A", "area_percent_of_strongest": 5, "kinetic_energy_and_motion": "O 83%"}, {"frequency_cm-1": 480, "symmetry": "A", "area_percent_of_strongest": 21, "kinetic_energy_and_motion": "O 55%, H 34%"}, {"frequency_cm-1": 482, "symmetry": "A", "area_percent_of_strongest": 14, "kinetic_energy_and_motion": "O 72%, H 18%"}, {"frequency_cm-1": 490, "symmetry": "A", "area_percent_of_strongest": 14, "kinetic_energy_and_motion": "O 56%, H 33%"}, {"frequency_cm-1": 500, "symmetry": "A", "area_percent_of_strongest": 5, "kinetic_energy_and_motion": "H 76%, O 17%"}, {"frequency_cm-1": 519, "symmetry": "A", "area_percent_of_strongest": 7, "kinetic_energy_and_motion": "H 45%, O 45%"}, {"frequency_cm-1": 521, "symmetry": "A", "area_percent_of_strongest": 6, "kinetic_energy_and_motion": "O 54%, H 40%"}, {"frequency_cm-1": 531, "symmetry": "A", "area_percent_of_strongest": 3, "kinetic_energy_and_motion": "O 89%"}, {"frequency_cm-1": 566, "symmetry": "A", "area_percent_of_strongest": 11, "kinetic_energy_and_motion": "O 76%, B 22%"}, {"frequency_cm-1": 569, "symmetry": "A", "area_percent_of_strongest": 12, "kinetic_energy_and_motion": "H 83%; turns H₂O groups"}, {"frequency_cm-1": 576, "symmetry": "A", "area_percent_of_strongest": 3, "kinetic_energy_and_motion": "O 49%, H 28%, B 23%"}, {"frequency_cm-1": 580, "symmetry": "A", "area_percent_of_strongest": 4, "kinetic_energy_and_motion": "O 75%, B 20%"}, {"frequency_cm-1": 586, "symmetry": "A", "area_percent_of_strongest": 2, "kinetic_energy_and_motion": "O 62%, B 25%"}, {"frequency_cm-1": 589, "symmetry": "A", "area_percent_of_strongest": 3, "kinetic_energy_and_motion": "H 45%, O 40%"}, {"frequency_cm-1": 603, "symmetry": "A", "area_percent_of_strongest": 7, "kinetic_energy_and_motion": "O 68%, B 24%"}, {"frequency_cm-1": 606, "symmetry": "A", "area_percent_of_strongest": 7, "kinetic_energy_and_motion": "O 64%, B 34%"}, {"frequency_cm-1": 614, "symmetry": "A", "area_percent_of_strongest": 7, "kinetic_energy_and_motion": "H 79%, O 16%"}, {"frequency_cm-1": 632, "symmetry": "A", "area_percent_of_strongest": 4, "kinetic_energy_and_motion": "O 64%, B 34%"}, {"frequency_cm-1": 649, "symmetry": "A", "area_percent_of_strongest": 6, "kinetic_energy_and_motion": "O 72%, B 27%"}, {"frequency_cm-1": 659, "symmetry": "A", "area_percent_of_strongest": 3, "kinetic_energy_and_motion": "O 74%, B 24%"}, {"frequency_cm-1": 672, "symmetry": "A", "area_percent_of_strongest": 7, "kinetic_energy_and_motion": "O 69%, B 30%"}, {"frequency_cm-1": 702, "symmetry": "A", "area_percent_of_strongest": 2, "kinetic_energy_and_motion": "B 51%, O 47%"}, {"frequency_cm-1": 706, "symmetry": "A", "area_percent_of_strongest": 7, "kinetic_energy_and_motion": "B 69%, O 24%"}, {"frequency_cm-1": 713, "symmetry": "A", "area_percent_of_strongest": "<1", "kinetic_energy_and_motion": "B 56%, O 40%"}, {"frequency_cm-1": 727, "symmetry": "A", "area_percent_of_strongest": 7, "kinetic_energy_and_motion": "B 59%, O 39%"}, {"frequency_cm-1": 730, "symmetry": "A", "area_percent_of_strongest": 5, "kinetic_energy_and_motion": "O 64%, B 35%"}, {"frequency_cm-1": 738, "symmetry": "A", "area_percent_of_strongest": 8, "kinetic_energy_and_motion": "O 72%, B 27%"}, {"frequency_cm-1": 748, "symmetry": "A", "area_percent_of_strongest": 11, "kinetic_energy_and_motion": "O 86%"}, {"frequency_cm-1": 764, "symmetry": "A", "area_percent_of_strongest": 37, "kinetic_energy_and_motion": "O 77%, B 22%"}, {"frequency_cm-1": 766, "symmetry": "A", "area_percent_of_strongest": 10, "kinetic_energy_and_motion": "O 79%, B 20%"}, {"frequency_cm-1": 803, "symmetry": "A", "area_percent_of_strongest": 5, "kinetic_energy_and_motion": "O 61%, B 38%"}, {"frequency_cm-1": 811, "symmetry": "A", "area_percent_of_strongest": 11, "kinetic_energy_and_motion": "H 83%"}, {"frequency_cm-1": 819, "symmetry": "A", "area_percent_of_strongest": 2, "kinetic_energy_and_motion": "O 68%, B 27%"}, {"frequency_cm-1": 824, "symmetry": "A", "area_percent_of_strongest": 1, "kinetic_energy_and_motion": "O 47%, B 43%"}, {"frequency_cm-1": 837, "symmetry": "A", "area_percent_of_strongest": 8, "kinetic_energy_and_motion": "O 47%, B 45%; stretches B–O"}, {"frequency_cm-1": 847, "symmetry": "A", "area_percent_of_strongest": 5, "kinetic_energy_and_motion": "O 63%, B 31%; stretches B–O"}, {"frequency_cm-1": 863, "symmetry": "A", "area_percent_of_strongest": 10, "kinetic_energy_and_motion": "H 66%, O 21%"}, {"frequency_cm-1": 882, "symmetry": "A", "area_percent_of_strongest": 1, "kinetic_energy_and_motion": "B 55%, O 43%; stretches B–O"}, {"frequency_cm-1": 892, "symmetry": "A", "area_percent_of_strongest": 4, "kinetic_energy_and_motion": "B 51%, O 48%; stretches B–O"}, {"frequency_cm-1": 904, "symmetry": "A", "area_percent_of_strongest": 4, "kinetic_energy_and_motion": "B 63%, O 36%; stretches B–O"}, {"frequency_cm-1": 918, "symmetry": "A", "area_percent_of_strongest": 3, "kinetic_energy_and_motion": "B 57%, O 42%; stretches B–O"}, {"frequency_cm-1": 923, "symmetry": "A", "area_percent_of_strongest": 2, "kinetic_energy_and_motion": "B 51%, O 49%; stretches B–O"}, {"frequency_cm-1": 924, "symmetry": "A", "area_percent_of_strongest": 6, "kinetic_energy_and_motion": "B 54%, O 46%; stretches B–O"}, {"frequency_cm-1": 934, "symmetry": "A", "area_percent_of_strongest": "<1", "kinetic_energy_and_motion": "B 63%, O 36%; stretches B–O"}, {"frequency_cm-1": 948, "symmetry": "A", "area_percent_of_strongest": 2, "kinetic_energy_and_motion": "B 51%, O 49%; stretches B–O"}, {"frequency_cm-1": 957, "symmetry": "A", "area_percent_of_strongest": 4, "kinetic_energy_and_motion": "B 56%, O 44%; stretches B–O"}, {"frequency_cm-1": 970, "symmetry": "A", "area_percent_of_strongest": 1, "kinetic_energy_and_motion": "B 59%, O 41%; stretches B–O"}, {"frequency_cm-1": 988, "symmetry": "A", "area_percent_of_strongest": "<1", "kinetic_energy_and_motion": "B 64%, O 36%; stretches B–O"}, {"frequency_cm-1": 1007, "symmetry": "A", "area_percent_of_strongest": 1, "kinetic_energy_and_motion": "O 67%, B 33%; stretches B–O"}, {"frequency_cm-1": 1078, "symmetry": "A", "area_percent_of_strongest": 1, "kinetic_energy_and_motion": "B 68%, O 32%; stretches B–O"}, {"frequency_cm-1": 1080, "symmetry": "A", "area_percent_of_strongest": 1, "kinetic_energy_and_motion": "B 62%, O 38%; stretches B–O"}, {"frequency_cm-1": 1083, "symmetry": "A", "area_percent_of_strongest": 2, "kinetic_energy_and_motion": "B 60%, O 40%; stretches B–O"}, {"frequency_cm-1": 1111, "symmetry": "A", "area_percent_of_strongest": 6, "kinetic_energy_and_motion": "B 52%, O 47%; stretches B–O"}, {"frequency_cm-1": 1118, "symmetry": "A", "area_percent_of_strongest": 21, "kinetic_energy_and_motion": "O 56%, B 43%; stretches B–O"}, {"frequency_cm-1": 1132, "symmetry": "A", "area_percent_of_strongest": 9, "kinetic_energy_and_motion": "B 62%, O 37%; stretches B–O"}, {"frequency_cm-1": 1144, "symmetry": "A", "area_percent_of_strongest": 8, "kinetic_energy_and_motion": "B 61%, O 38%; stretches B–O"}, {"frequency_cm-1": 1162, "symmetry": "A", "area_percent_of_strongest": "<1", "kinetic_energy_and_motion": "B 51%, O 48%; stretches B–O"}, {"frequency_cm-1": 1179, "symmetry": "A", "area_percent_of_strongest": 5, "kinetic_energy_and_motion": "H 94%; turns H₂O groups"}, {"frequency_cm-1": 1224, "symmetry": "A", "area_percent_of_strongest": 2, "kinetic_energy_and_motion": "H 95%; turns H₂O groups"}, {"frequency_cm-1": 1328, "symmetry": "A", "area_percent_of_strongest": 2, "kinetic_energy_and_motion": "B 76%, O 24%; stretches B–O"}, {"frequency_cm-1": 1334, "symmetry": "A", "area_percent_of_strongest": 1, "kinetic_energy_and_motion": "B 74%, O 26%; stretches B–O"}, {"frequency_cm-1": 1340, "symmetry": "A", "area_percent_of_strongest": 1, "kinetic_energy_and_motion": "B 75%, O 25%; stretches B–O"}, {"frequency_cm-1": 1380, "symmetry": "A", "area_percent_of_strongest": 1, "kinetic_energy_and_motion": "B 71%, O 28%; stretches B–O"}, {"frequency_cm-1": 1395, "symmetry": "A", "area_percent_of_strongest": 2, "kinetic_energy_and_motion": "B 69%, O 30%; stretches B–O"}, {"frequency_cm-1": 1402, "symmetry": "A", "area_percent_of_strongest": 2, "kinetic_energy_and_motion": "B 70%, O 29%; stretches B–O"}, {"frequency_cm-1": 1410, "symmetry": "A", "area_percent_of_strongest": "<1", "kinetic_energy_and_motion": "B 71%, O 29%; stretches B–O"}, {"frequency_cm-1": 1423, "symmetry": "A", "area_percent_of_strongest": "<1", "kinetic_energy_and_motion": "B 69%, O 30%; stretches B–O"}, {"frequency_cm-1": 1680, "symmetry": "A", "area_percent_of_strongest": 17, "kinetic_energy_and_motion": "H 95%; bends H₂O groups"}, {"frequency_cm-1": 1688, "symmetry": "A", "area_percent_of_strongest": 14, "kinetic_energy_and_motion": "H 95%; bends H₂O groups"}, {"frequency_cm-1": 1795, "symmetry": "A", "area_percent_of_strongest": 64, "kinetic_energy_and_motion": "H 88%; stretches O–H"}, {"frequency_cm-1": 1901, "symmetry": "A", "area_percent_of_strongest": 62, "kinetic_energy_and_motion": "H 90%; stretches O–H"}, {"frequency_cm-1": 3732, "symmetry": "A", "area_percent_of_strongest": 86, "kinetic_energy_and_motion": "H 94%; stretches O–H"}, {"frequency_cm-1": 3746, "symmetry": "A", "area_percent_of_strongest": 80, "kinetic_energy_and_motion": "H 94%; stretches O–H"}, {"frequency_cm-1": 3786, "symmetry": "A", "area_percent_of_strongest": 100, "kinetic_energy_and_motion": "H 94%; stretches O–H"}, {"frequency_cm-1": 3803, "symmetry": "A", "area_percent_of_strongest": 97, "kinetic_energy_and_motion": "H 94%; stretches O–H"}], "optical_modes_by_where_symmetry_allows_them": {"Raman and infrared": "123A"}, "mean_electronic_permittivity": 2.64}, "ground_state": {"method": "r²SCAN", "program": "dft", "energy_above_hull_meV_per_atom": 0, "magnetic_order": "none"}, "notes_on_the_results": {"notes": ["Its lines under 50 cm⁻¹ aren't counted among the strongest, in the shares or in the efficiencies. They lie close to the laser's own line, and their areas go nearly as the inverse square of an unsure frequency. As calculated, and in percent of the strongest line above 50 cm⁻¹, the area is 51 at 48 cm⁻¹.", "The line at 3803 cm⁻¹ is 97% as strong as the strongest, so a small error could make them change places.", "In the vibration at 3786 cm⁻¹, with the largest move of an atom taken as 0.1 Å, the first-order changes of length include 0.00 to +0.11 Å for O–H (0.96 to 1.08 Å long, and changing most at 0.96).", "For the three strongest lines above 50 cm⁻¹, the sites with at least 15% of the kinetic energy are: H4 (94%) in the A line at 3786 cm⁻¹; H1 (94%) in the A line at 3803 cm⁻¹; H3 (94%) in the A line at 3732 cm⁻¹. An element's sites are numbered in the structure's order."]}, "run_times": {"this_property": ["r²SCAN DFPT Γ-point phonons, permittivity and Born charges with their ground state (42 atoms, 24 k-points, further k-points of its own for the field's response): 2.0 min on 16 vCPUs (AMD EPYC).", "r²SCAN DFPT Raman tensors and χ⁽²⁾ with their ground state (42 atoms, 18 k-points, further k-points of its own for the field's response): 3.5 min on 16 vCPUs (Intel Xeon).", "Together these used 89 vCPU-minutes."]}}